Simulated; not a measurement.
{"formula": "BaZn2Si2", "space_group": "I4/mmm", "property": "relaxed structure and formation energy", "method": {"name": "r²SCAN", "program": "dft", "known_error": "On alloys and other crystals with few anions or none in our tests, it missed measured formation enthalpies by 0.05 eV per atom and volumes by 1.5% on average."}, "notes": ["A learned potential took the relaxation's first steps, and DFT finished it. No distortion of lower symmetry was looked for, except any that an order of spins or orbitals brings, so the crystal may be unstable against one.", "The hull is built from a list of measured and predicted phases of these elements, in the same method. Most of those were relaxed by a learned potential and then loosely by DFT, which in a few left the potential's cell as it was.", "The states at the Fermi level are averaged over about 0.1 eV.", "The formation energy is relative to bcc Ba, hcp Zn and diamond Si."], "caution": "Some of these results are doubtful; see the notes after them.", "structure": {"cell": {"a": 4.497, "c": 10.096}, "sites": [["Ba", "2a", 0, 0, 0], ["Zn", "4d", 0, 0.5, 0.25], ["Si", "4e", 0, 0, 0.3794]], "relaxed_in": "r²SCAN", "before_relaxation": {"source": "a calculated one from the Materials Project", "space_group": "I4/mmm", "cell": {"a": 4.506, "c": 10.134}, "sites": [["Ba", "2a", 0, 0, 0], ["Zn", "4d", 0, 0.5, 0.25], ["Si", "4e", 0, 0, 0.3795]]}}, "values": {"formation_energy_eV_per_atom": -0.352, "energy_above_hull_meV_per_atom": 0, "cohesive_energy_eV_per_atom": 3.22, "band_gap_eV": 0.0, "states_at_fermi_level_per_eV_per_atom": 0.16, "unenhanced_sommerfeld_coefficient_mJ_per_K2_per_mol_of_atoms": 0.39, "density_g_per_cm3": 5.27, "volume_Å3_per_atom": 20.42, "magnetic_order": "none", "dimensions_of_bonding": 3, "is_polar": false, "nearest_neighbours_Å": {"Si–Si": 2.44, "Zn–Si": 2.6, "Ba–Zn": 3.38}, "neighbours": {"Ba": "8 Zn at 3.38 Å and 8 Si at 3.41 Å [2 more Si at 3.83 Å]", "Zn": "4 Si at 2.60 Å, 4 Zn at 3.18 Å and 4 Ba at 3.38 Å", "Si": "1 Si at 2.44 Å, 4 Zn at 2.60 Å and 4 Ba at 3.41 Å [1 more Ba at 3.83 Å]"}, "lowest_mixture_of_other_formulas": [{"formula": "Ba2ZnSi3", "space_group": "Fmmm", "share_of_atoms": 0.528, "formation_energy_eV_per_atom": -0.501, "structure_is_from": "Alexandria"}, {"formula": "BaZn13", "space_group": "Fm-3c", "share_of_atoms": 0.336, "formation_energy_eV_per_atom": -0.216, "structure_is_from": "the Materials Project"}, {"formula": "Si", "share_of_atoms": 0.136}], "energy_above_that_mixture_meV_per_atom": -15}, "notes_on_the_results": {"notes": ["Learned potentials relaxed some other structures of this formula and put them higher, and DFT didn't calculate them, so one may still be lower. The nearest is in space group P4/nmm, and is estimated to lie about 50 meV per atom higher.", "The relaxed crystal is itself among the listed phases, one from the Materials Project, and the Materials Project or the COD lists a sample in its space group.", "No lower state came from starting with parallel spins.", "Its electrons could fill whole bands, but these overlap the next by at least 1.39 eV."]}, "run_times": {"relaxation_and_ground_state": ["r²SCAN single point, 5 runs (5 atoms): from 5 s (400 k-points, light settings) to 18 s (400 k-points, spin-polarised, light settings) on 4 vCPUs (Intel Xeon), summing to 57 s.", "r²SCAN relaxation (5 atoms, 400 k-points, 4 steps): 17 s on 4 vCPUs (Intel Xeon).", "r²SCAN single point with band energies (5 atoms, 432 k-points, bands at 199 k-points): 11 s on 4 vCPUs (Intel Xeon).", "Together these used 5.7 vCPU-minutes."]}}